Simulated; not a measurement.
{"series": "Core levels of the products of the adsorption of the compounds SiX4 on bare AlN(10-10)", "what_changes": "the ligands", "about": "These values are gathered from the members' own records, and the series may have further members that aren't given here. A pair of members is compared in the methods that have both. The methods disagree on it if two put it in opposite orders, each by more than any stated margin, and it's otherwise too close to tell if one is within that margin. Signs are counted likewise. A percentage is null where the mean size is within the margin. Agreement between methods doesn't show that they're right.", "quantities": [{"quantity": "Si 2p3/2 binding energy from the clean face's vacuum level, in eV", "methods_and_checks": ["Plane-wave PAW DFT in VASP 6.6.1, as the difference of total energies with and without a core hole, corrected on a surface for the hole's periodic images. Each functional takes the same structure, which r²SCAN+rVV10 in our DFT code relaxed, mostly from a learned potential's proposal. Each element's binding energies are tied to one measured line, so the functionals' agreement on their size shows little, and it's their changes between members that test them. The runs have a frozen core, and on our test molecules r²SCAN's 2p shifts of Al, Si, P and S were on average 6 to 7% larger than all-electron PySCF's, by up to 0.6 eV, and some metals' were off by as large a share or more. A small shift whose initial- and final-state parts nearly cancel can be off by a larger one. A member with unlike atoms of an element gives the sort that its note names. Unless the quantity names an element, that atom can be of another element from one member to the next, as the one that binds comes first. Outside metals each face has its own zero, its vacuum level, so a change of binding energy between faces includes that of their potentials, and spectra wouldn't show it as it stands. Members can differ in their site and coverage, and their own records have the known errors."], "members": [{"member": "SiH4", "note": "2p3/2 of Si in SiH3, bonded to 3 H, and to N of the surface; its sort is unchecked against measurements", "r²SCAN": 106.3, "HSE06": 106.33, "PBEsol": 106.22}, {"member": "SiF4", "note": "2p3/2 of Si in F3Si, bonded to 3 F, and to N of the surface; its sort is unchecked against measurements", "r²SCAN": 109.07, "HSE06": 109.13, "PBEsol": 108.8}, {"member": "SiCl4", "note": "2p3/2 of Si in Cl3Si, bonded to 3 Cl, and to N of the surface; its sort is unchecked against measurements", "r²SCAN": 108.29, "HSE06": 108.37, "PBEsol": 108.09}, {"member": "SiMe4", "note": "2p3/2 of Si in C3H9Si, bonded to 3 C, and to N of the surface; its sort is unchecked against measurements", "r²SCAN": 105.85, "HSE06": 105.84, "PBEsol": 105.82}], "agreement": {"margin": 0.1, "all methods": {"on_each_member's_sign": {"agree": 4, "disagree": 0}, "on_each_pair's_order": {"agree": 6, "disagree": 0}}, "HSE06 against r²SCAN": {"on_each_member's_sign": {"agree": 4, "disagree": 0}, "on_each_pair's_order": {"agree": 6, "disagree": 0}, "mean_difference": 0.04, "mean_absolute_difference_as_percent_of_the_mean_size": 0.0, "mean_absolute_difference_in_changes_between_members_as_percent_of_their_mean_size": 2.6}, "PBEsol against r²SCAN": {"on_each_member's_sign": {"agree": 4, "disagree": 0}, "on_each_pair's_order": {"agree": 6, "disagree": 0}, "mean_difference": -0.145, "mean_absolute_difference_as_percent_of_the_mean_size": 0.1, "mean_absolute_difference_in_changes_between_members_as_percent_of_their_mean_size": 7.2}}}, {"quantity": "shift of the named atom's line from the free molecule's, in eV", "methods_and_checks": ["Plane-wave PAW DFT in VASP 6.6.1, as the difference of total energies with and without a core hole, corrected on a surface for the hole's periodic images. Each functional takes the same structure, which r²SCAN+rVV10 in our DFT code relaxed, mostly from a learned potential's proposal. Each element's binding energies are tied to one measured line, so the functionals' agreement on their size shows little, and it's their changes between members that test them. The runs have a frozen core, and on our test molecules r²SCAN's 2p shifts of Al, Si, P and S were on average 6 to 7% larger than all-electron PySCF's, by up to 0.6 eV, and some metals' were off by as large a share or more. A small shift whose initial- and final-state parts nearly cancel can be off by a larger one. A member with unlike atoms of an element gives the sort that its note names. Unless the quantity names an element, that atom can be of another element from one member to the next, as the one that binds comes first. Outside metals each face has its own zero, its vacuum level, so a change of binding energy between faces includes that of their potentials, and spectra wouldn't show it as it stands. Members can differ in their site and coverage, and their own records have the known errors."], "members": [{"member": "SiH4", "note": "2p3/2 of Si in SiH3, bonded to 3 H, and to N of the surface; counted from free SiH4's Si bonded to 4 H; its sort is unchecked against measurements", "r²SCAN": -0.8, "HSE06": -0.77, "PBEsol": -0.88}, {"member": "SiF4", "note": "2p3/2 of Si in F3Si, bonded to 3 F, and to N of the surface; counted from free SiF4's Si bonded to 4 F; its sort is unchecked against measurements", "r²SCAN": -2.8, "HSE06": -2.85, "PBEsol": -2.79}, {"member": "SiCl4", "note": "2p3/2 of Si in Cl3Si, bonded to 3 Cl, and to N of the surface; counted from free SiCl4's Si bonded to 4 Cl; its sort is unchecked against measurements", "r²SCAN": -1.91, "HSE06": -1.91, "PBEsol": -1.9}, {"member": "SiMe4", "note": "2p3/2 of Si in C3H9Si, bonded to 3 C, and to N of the surface; counted from free SiMe4's Si bonded to 4 C; its sort is unchecked against measurements", "r²SCAN": 0.15, "HSE06": 0.12, "PBEsol": 0.09}], "agreement": {"margin": 0.1, "all methods": {"on_each_member's_sign": {"agree": 3, "disagree": 0, "too_close_to_tell": 1}, "on_each_pair's_order": {"agree": 6, "disagree": 0}}, "HSE06 against r²SCAN": {"on_each_member's_sign": {"agree": 4, "disagree": 0}, "on_each_pair's_order": {"agree": 6, "disagree": 0}, "mean_difference": -0.0125, "mean_absolute_difference_as_percent_of_the_mean_size": 1.9, "mean_absolute_difference_in_changes_between_members_as_percent_of_their_mean_size": 2.7}, "PBEsol against r²SCAN": {"on_each_member's_sign": {"agree": 3, "disagree": 0, "too_close_to_tell": 1}, "on_each_pair's_order": {"agree": 6, "disagree": 0}, "mean_difference": -0.03, "mean_absolute_difference_as_percent_of_the_mean_size": 2.8, "mean_absolute_difference_in_changes_between_members_as_percent_of_their_mean_size": 3.4}}}, {"quantity": "shift from the substrate's own line, of a surface atom that the species has changed, in eV", "methods_and_checks": ["Plane-wave PAW DFT in VASP 6.6.1, as the difference of total energies with and without a core hole, corrected on a surface for the hole's periodic images. Each functional takes the same structure, which r²SCAN+rVV10 in our DFT code relaxed, mostly from a learned potential's proposal. Each element's binding energies are tied to one measured line, so the functionals' agreement on their size shows little, and it's their changes between members that test them. The runs have a frozen core, and on our test molecules r²SCAN's 2p shifts of Al, Si, P and S were on average 6 to 7% larger than all-electron PySCF's, by up to 0.6 eV, and some metals' were off by as large a share or more. A small shift whose initial- and final-state parts nearly cancel can be off by a larger one. A member with unlike atoms of an element gives the sort that its note names. Unless the quantity names an element, that atom can be of another element from one member to the next, as the one that binds comes first. Outside metals each face has its own zero, its vacuum level, so a change of binding energy between faces includes that of their potentials, and spectra wouldn't show it as it stands. Members can differ in their site and coverage, and their own records have the known errors."], "members": [{"member": "SiH4", "note": "1s of surface N bonded to 3 Al, and to Si of the species; its sort is unchecked against measurements", "r²SCAN": 1.03, "HSE06": 1.02, "PBEsol": 0.95}, {"member": "SiF4", "note": "2p3/2 of surface Al bonded to 3 N, and to F of the species; its sort is unchecked against measurements", "r²SCAN": 0.89, "HSE06": 0.92, "PBEsol": 0.85}, {"member": "SiCl4", "note": "2p3/2 of surface Al bonded to 3 N, and to Cl of the species; the mean of 1 at 0.44 and 1 at 1.20 in r²SCAN; its sort is unchecked against measurements", "r²SCAN": 0.82, "HSE06": 0.84, "PBEsol": 0.76}, {"member": "SiMe4", "note": "2p3/2 of surface Al bonded to 3 N, and to C of the species; the mean of 1 at 0.32 and 1 at 0.70 in r²SCAN; its sort is unchecked against measurements", "r²SCAN": 0.51, "HSE06": 0.54, "PBEsol": 0.47}], "agreement": {"margin": 0.1, "all methods": {"on_each_member's_sign": {"agree": 4, "disagree": 0}, "on_each_pair's_order": {"agree": 4, "disagree": 0, "too_close_to_tell": 2}}, "HSE06 against r²SCAN": {"on_each_member's_sign": {"agree": 4, "disagree": 0}, "on_each_pair's_order": {"agree": 4, "disagree": 0, "too_close_to_tell": 2}, "mean_difference": 0.0175, "mean_absolute_difference_as_percent_of_the_mean_size": 2.8, "mean_absolute_difference_in_changes_between_members_as_percent_of_their_mean_size": 8.0}, "PBEsol against r²SCAN": {"on_each_member's_sign": {"agree": 4, "disagree": 0}, "on_each_pair's_order": {"agree": 4, "disagree": 0, "too_close_to_tell": 2}, "mean_difference": -0.055, "mean_absolute_difference_as_percent_of_the_mean_size": 6.8, "mean_absolute_difference_in_changes_between_members_as_percent_of_their_mean_size": 8.6}}}]}